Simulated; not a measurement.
{"formula": "Sr2InTaO6", "space_group": "P2_1/c", "property": "point defect", "of": {"defect": "N on O's site", "site": ["O", "4e", 0.2623, 0.7064, 0.0352]}, "method": {"name": "r²SCAN supercell at one k-point, searched from several starting structures in PBEsol, relaxed in VASP, given its energies by single points in our DFT code, corrected for its size, and set against HSE06's band edges", "program": "VASP 6.6.1 for the supercells' structures, with our DFT code for their energies, our DFT code for the band edges and the permittivity, and pydefect 0.10.1 for the correction", "known_error": "Twenty-four acceptors' levels were 0.26 eV from measured ones on average, and mostly too deep; formation energies were 0.5 eV off for Schottky and Frenkel pairs, nearly all in halides, and a like calculation of neutral oxygen vacancies was 0.8 eV off. All those tests but the oxygen vacancies' had VASP's energies for the supercells, and not our DFT code's. The cells weren't relaxed again in our DFT code, which would usually change the energies only slightly. A capture's relaxation and emission peak are more sensitive to that."}, "notes": ["Only the nearest neighbours are listed, so longer bonds may be left out. In such a compound of Ta, HSE06's gap may be too wide as well as too narrow, and the levels' depths err with it. The edges' error also passes into the formation energies of charged states, and of those with a shallow or localised carrier.", "The remaining notes are on the crystal's structure and ground state.", "In a wide-gap oxide of Ti, V, Nb, Ta, Mo or W, the gap in r²SCAN is typically 0 to 15% below the measured edge of absorption, by our tests."], "caution": "Some of these results are doubtful; see the notes after them.", "values": {"host_band_gap_eV": 5.84, "stable_charges": null, "transition_levels": [{"charges": "+3/+2", "above_valence_band_eV": null, "below_conduction_band_eV": null}, {"charges": "+2/0", "above_valence_band_eV": null, "below_conduction_band_eV": null}, {"charges": "0/-1", "above_valence_band_eV": null, "below_conduction_band_eV": null}], "formation_energy_with_fermi_level_at_valence_band_top_eV": {"+3": null, "+2": null, "+1": null, "0": 2.91, "-1": 4.99}, "formation_energy_with_fermi_level_in_mid_gap_eV": 2.07, "growth_for_these_energies": {"favours_the_defect": "most", "chemical_potentials_from_elements_at_0_K_eV": {"N": -1.03, "O": -3.46}, "in_equilibrium_with": ["elemental In", "N₂ gas at 1000 K and 1 bar", "solid Sr₄Ta₂O₉ from Alexandria"]}, "unpaired_electrons": {"+3": null, "+2": null, "0": 1, "-1": 0}, "capture_of_a_carrier": {"charge_before": 0, "captures": "electron", "zero_phonon_line_eV": 3.76, "relaxation_energy_eV": 1.22, "mean_phonon_energy_meV": 53, "huang_rhys_factor": 23.1, "classical_barrier_to_nonradiative_capture_eV": 1.33, "emission_peak_if_radiative_eV": 2.54, "emission_width_at_300_K_eV": 0.68}}, "structure": {"cell": {"a": 5.735, "b": 5.766, "c": 9.933, "beta": 125.19}, "sites": [["Sr", "4e", 0.2555, 0.0292, 0.7496], ["In", "2a", 0, 0, 0], ["Ta", "2d", 0.5, 0, 0.5], ["O", "4e", 0.1913, 0.0158, 0.2606], ["O", "4e", 0.2623, 0.7064, 0.0352], ["O", "4e", 0.3327, 0.2264, 0.0375]], "relaxed_in": "r²SCAN", "starting_structure": "a measured one from the Crystallography Open Database"}, "ground_state": {"method": "r²SCAN", "program": "our DFT code", "energy_above_hull_meV_per_atom": 0, "magnetic_order": "none"}, "notes_on_the_results": {"notes": ["Charges from +3 to −1 were calculated, in a supercell of 80 atoms whose images lie 11.5 Å apart. There, at one mean-value k-point, away from Γ, VASP relaxed 21 defect structures with PBEsol, and then, with r²SCAN, the best at each charge that the defect held. A relaxation stops, often at its first step in the second functional, once it is predicted to gain under 4 meV more in the first or 8 meV in the second, and that gain is counted. One that runs out of steps may have up to 50 meV left. The size correction (after Kumagai and Oba) uses a static permittivity of 20 to 23 by axis. Of three sites it is on the one that is lowest at a charge of −1, by 0.01 and 0.03 eV in PBEsol. Its other charges were started only there, and on another site its levels may differ.", "Aligned by the mean electrostatic potential, HSE06's valence-band top lies 0.76 eV below r²SCAN's, and its conduction-band bottom 0.31 eV above r²SCAN's, whose gap is 4.78 eV with the supercell's settings. These values leave out spin–orbit coupling, which narrows the ground state's gap by 0.03 eV. Unless it is said below, a deep level stays put while those edges move, so its depth changes by that edge's shift.", "The formation energies and levels are from single points in our DFT code with r²SCAN, at the same k-point, on the structures that VASP relaxed: the perfect cell's and the defect's at charges of +3, +2, +1, 0 and −1. The elements' energies are our DFT code's too, as the chemical potentials are. The structures, the spins, the orbitals that decide which states count and the relaxation that follows a capture are VASP's. So are r²SCAN's own gap and band edges above, and the energy by which the perfect crystal traps a carrier, which therefore compares only roughly with the energies here.", "At a charge of −1, it has 1 Ta at 1.90 Å, 1 In at 2.11 Å and 1 Sr at 2.58 Å, where O had 1 Ta at 1.99 Å, 1 In at 2.15 Å and 1 Sr at 2.55 Å. At a charge of 0, with one unpaired electron and 71% of the atoms' spin on one N, it has 1 Ta at 2.06 Å, 1 In at 2.15 Å and 1 Sr at 2.65 Å, where O had 1 Ta at 1.99 Å, 1 In at 2.15 Å and 1 Sr at 2.55 Å. At a charge of +2, with one unpaired electron and 63% of the atoms' spin on one N, it has 1 O at 1.38 Å, 1 Ta at 2.17 Å and 1 In at 2.26 Å, where O had 1 Ta at 1.99 Å, 1 In at 2.15 Å and 1 Sr at 2.55 Å (of which 1 Sr is now 2.84 Å away), and lies 0.3 Å off the site, and one O atom has moved 1.3 Å towards the defect's site. At a charge of +3, it has 2 O at 1.47 to 1.52 Å and 1 Ta at 2.03 Å, where O had 1 Ta at 1.99 Å, 1 In at 2.15 Å and 1 Sr at 2.55 Å (of which 1 Sr is now 3.97 Å away and 1 In is now 2.90 Å away), and lies 1.3 Å off the site.", "At a charge of 0 the defect can capture an electron from the conduction-band bottom, which frees 3.76 eV. The atoms then move, by 2.7 amu^½ Å in mass-weighted distance, and give 1.22 eV to phonons, so the emission peaks at 2.54 eV. Of that relaxation, 0.37 eV is the correction for the cell's size, mostly for the ions' polarisation beyond it. The motion and its forces are only those within the cell. By the forces that set off that motion, the phonons' mean energy is 53 meV, and so the Huang–Rhys factor is 23. That makes the band 0.60 eV wide at half its height in the cold, and 0.68 eV at 300 K. The two states' parabolas cross 1.3 eV up, which is the classical barrier to capture without light. Any error in HSE06's gap passes into these energies. Stiff modes rule the phonons' mean energy, so the Huang–Rhys factor is a lower bound. The electron is taken from its band's edge, though by this method it first traps itself in this crystal, by 0.45 eV, which would lower the zero-phonon line by as much. In our tests in GaN, this method's emission peaks were 0.15 to 0.9 eV too low.", "N₂ and O₂ are taken as no richer than at 1000 K and 1 bar, and all else is at 0 K. With the Fermi level near enough to the valence-band top, or less than 0.85 eV below the conduction-band bottom, its energy is below zero, so it would form until it had pushed the Fermi level back.", "With two or more holes, this defect may have a lower structure than the search found, since the atoms around it can then bond or move in more ways than were tried. So the values that this is likeliest to change aren't given, and the others are for the structures that were found."]}, "run_times": {"this_property": ["Our DFT code, r²SCAN single point (20 atoms, 36 k-points): 16 s on 4 vCPUs (Intel Xeon).", "Our DFT code, HSE06 single point with band energies (20 atoms, 24 k-points, bands at 6 k-points): 62 s on 16 vCPUs (AMD EPYC).", "Our DFT code, r²SCAN single point with band energies (20 atoms, 64 k-points, bands at 4 k-points): 21 s on 4 vCPUs (Intel Xeon).", "Our DFT code, r²SCAN DFPT Γ-point phonons, permittivity and Born charges with their ground state (20 atoms, 36 k-points, further k-points of its own for the field's response): 56 s on 16 vCPUs (AMD EPYC).", "pydefect, finite-size charge corrections, 25 runs: 1 to 3 s each on 4 vCPUs, summing to 46 s.", "Our DFT code, r²SCAN single point, 6 runs (80 atoms, 1 k-point): from 33 s (charged cell) to 71 s (spin-polarised) on 4 vCPUs (Intel Xeon), summing to 5.2 min.", "Its runs, timed or not, include those on the perfect crystal, and any on an element, but not those behind its hull of competing phases."]}}